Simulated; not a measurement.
{"material": "P4/nmm InBi(001) on P6₃/mmc Ti₂AlN(0001)", "family": "joints between two conductors", "design": {"substrate": "Ti2AlN", "film": "InBi", "fit": 1}, "method": "One abrupt interface between two stoichiometric slabs in vacuum, at 0 K, with the film strained to the substrate. Indices are on the axes of each space group's standard setting. Each crystal was relaxed beforehand in r²SCAN+rVV10 in VASP. The learned potential PET-MAD ranked its faces and endings, and with D3 chose the arrangement, and but for magnetic metals and some other magnets set the film's thinning and inner displacements and each slab's far face, which DFT holds as they are. r²SCAN+rVV10 in our DFT code (PAW, 480 eV, dipole correction) relaxed up to 6 Å on each side of the interface, and the same atoms of each slab alone, for up to three pairs of endings. The values are those of the pair with the highest work of separation less the cost of its two cuts, which is the potential's less what the bare slabs gain in DFT.", "check_against_measurements": {"summary": "The works were compared with published values for 30 pairs. The 6 pairs of solid elements, whose values rest on estimated surface energies, were 0.27 J/m² off (root mean square), but the 24 of a metal on a carbide, nitride or boride, mostly measured as liquid drops and then raised by 28% (the median by which the solid metals' calculated surface energies exceed their liquids' measured surface tensions), were 1.3 J/m² too high on average, and their differences hardly beat predicting none (1.15 against 1.26 J/m²). The work functions of 41 faces, nearly all of elements, were 0.31 eV off, and 0.11 eV too low on average. Works between other compounds, and the distance, are unchecked. About a fifth of the library was added after this comparison: most of its magnets, ordered alloys and semimetals, every crystal of over 24 atoms, and those with Pr, Nd or a noble gas.", "properties": {"work of separation": {"bar": "missed, with an error in a change of 1.18 J/m², against a bar of 0.45 and 1.44 for predicting no change", "least_change_taken_as_resolved": "1.45 J/m²"}, "contact potential": {"bar": "missed, with an error in a change of 0.41 eV, against a bar of 0.30 and 0.82 for predicting no change", "least_change_taken_as_resolved": "0.45 eV"}}}, "warnings": ["Nothing tests how far the two crystals would react in time, or whether this interface could be grown. Other faces, endings or oxygen contents can give very different values."], "caution": "Some of these results are doubtful; see the notes after them.", "substrate": {"formula": "Ti2AlN", "space_group": "P6_3/mmc", "lattice_lengths_A": [2.975, 2.975, 13.605], "face": "(0001)", "cells_in_the_ending": 1, "outer_planes_before_relaxing": "Ti, N at 1.2 Å, Ti at 2.3 Å", "on_the_relaxed_bare_face": "each element's outermost atom lies at a depth of 0.0 Å for Ti, 1.1 Å for N and 4.5 Å for Al", "bare_work_function_eV": 4.87}, "film": {"formula": "InBi", "space_group": "P4/nmm", "lattice_lengths_A": [4.867, 4.867, 5.165], "face": "(001)", "cells_in_the_ending": 1, "outer_planes_before_relaxing": "Bi, In₂ at 1.9 Å", "on_the_relaxed_bare_face": "each element's outermost atom lies at a depth of 0.0 Å for Bi and 1.8 Å for In", "note": "The lattice lengths are the unstrained crystal's, and the bare levels the strained film's.", "bare_work_function_eV": 4.42}, "fit": "5 cells of InBi(001) on 15 of Ti₂AlN(0001), with [2-10] along [7-5-20], in 115.0 Å² and 180 atoms; the film is strained by +0.4% and −3.4% in the plane and +3.1% along its normal", "values": {"work_of_separation_J_per_m2": 2.64, "shortest_distance_across_A": 2.79, "contact_potential_eV": -0.45}, "standard_errors": {}, "definitions": {"work_of_separation_J_per_m2": "The energy to part the interface into two relaxed slabs, with the film still strained.", "shortest_distance_across_A": "The shortest distance between an atom of the substrate and one of the film.", "contact_potential_eV": "The film's work function less the substrate's, on the bare faces that join."}, "search": ["the learned potential PET-MAD, with D3's dispersion, relaxed 32 placings of 2 pairs of endings, and has a work of separation of 2.98 J/m² for this one", "Ti₂AlN ends, before relaxing and in one cell of its face, in Ti, N at 1.2 Å, Ti at 2.3 Å", "InBi ends, before relaxing and in one cell of its face, in Bi, In₂ at 1.9 Å"], "other_endings": [], "bonding": "shortest distance across 2.79 Å (Bi–Ti, the film's atom first); contacts within 1.17 times their covalent radii and 0.7 Å of both atoms' shortest: Bi–Ti 13.0 per nm² at 2.79–3.29 Å, In–Ti 15.7 per nm² at 2.86–3.36 Å", "structure": {"cell_A": [[-2.975, 10.306, 0.0], [-10.413, -2.577, 0.0], [0.0, 0.0, 40.96]], "symbols": "Al Ti N Ti Al Ti N Ti Al Ti N Ti Al Ti N Ti Al Ti N Ti Al Ti N Ti Al Ti N Ti Al Ti N Ti Al Ti N Ti Al Ti N Ti Al Ti N Ti Al Ti N Ti Al Ti N Ti Al Ti N Ti Al Ti N Ti Al Ti N Ti Al Ti N Ti Al Ti N Ti Al Ti N Ti Al Ti N Ti Al Ti N Ti Al Ti N Ti Al Ti N Ti Al Ti N Ti Al Ti N Ti Al Ti N Ti Al Ti N Ti Al Ti N Ti Al Ti N Ti Al Ti N Ti Bi In In Bi Bi In In Bi Bi In In Bi Bi In In Bi Bi In In Bi Bi In In Bi Bi In In Bi Bi In In Bi Bi In In Bi Bi In In Bi Bi In In Bi Bi In In Bi Bi In In Bi Bi In In Bi Bi In In Bi", "substrate_atoms": 120, "positions_from_the_learned_potential_A": [[-8.92, 1.71, 6.54], [-7.44, 0.86, 8.77], [-8.93, 0.0, 9.94], [-8.93, 1.72, 11.1], [-7.44, 0.86, 13.31], [-8.93, 1.73, 15.51], [-8.92, 0.01, 16.64], [-7.42, 0.85, 17.78], [-10.41, 4.29, 6.54], [-8.93, 3.43, 8.77], [-10.41, 2.58, 9.94], [-10.41, 4.29, 11.1], [-8.93, 3.44, 13.31], [-10.42, 4.3, 15.55], [-10.41, 2.58, 16.68], [-8.93, 3.42, 17.88], [-11.9, 6.87, 6.54], [-10.41, 6.01, 8.77], [-11.9, 5.15, 9.94], [-11.9, 6.87, 11.1], [-10.41, 6.01, 13.31], [-11.89, 6.86, 15.54], [-11.91, 5.14, 16.72], [-10.44, 6.04, 17.92], [-5.95, 1.71, 6.54], [-4.46, 0.86, 8.77], [-5.95, 0.0, 9.94], [-5.95, 1.72, 11.1], [-4.46, 0.86, 13.31], [-5.95, 1.72, 15.51], [-5.93, 0.01, 16.63], [-4.44, 0.87, 17.84], [-7.44, 4.29, 6.54], [-5.95, 3.43, 8.77], [-7.44, 2.58, 9.94], [-7.44, 4.29, 11.1], [-5.95, 3.44, 13.31], [-7.45, 4.3, 15.53], [-7.45, 2.58, 16.67], [-5.96, 3.42, 17.81], [-8.92, 6.87, 6.54], [-7.44, 6.01, 8.77], [-8.93, 5.15, 9.94], [-8.93, 6.87, 11.1], [-7.44, 6.01, 13.31], [-8.94, 6.86, 15.54], [-8.95, 5.15, 16.72], [-7.46, 6.02, 17.83], [-7.44, -0.86, 6.54], [-8.93, 8.59, 8.77], [-10.41, 7.73, 9.94], [-7.44, -0.86, 11.1], [-8.93, 8.59, 13.31], [-7.43, -0.87, 15.52], [-10.41, 7.74, 16.71], [-8.91, 8.61, 17.83], [-2.97, 1.71, 6.54], [-1.49, 0.86, 8.77], [-2.98, 0.0, 9.94], [-2.98, 1.72, 11.1], [-1.49, 0.86, 13.31], [-2.97, 1.71, 15.5], [-2.97, 0.0, 16.64], [-1.47, 0.85, 17.86], [-4.46, 4.29, 6.54], [-2.98, 3.43, 8.77], [-4.46, 2.58, 9.94], [-4.46, 4.29, 11.1], [-2.98, 3.44, 13.31], [-4.47, 4.3, 15.52], [-4.45, 2.58, 16.65], [-2.95, 3.42, 17.79], [-5.95, 6.87, 6.54], [-4.46, 6.01, 8.77], [-5.95, 5.15, 9.94], [-5.95, 6.87, 11.1], [-4.46, 6.01, 13.31], [-5.95, 6.85, 15.53], [-5.96, 5.14, 16.71], [-4.46, 5.98, 17.9], [-4.46, -0.86, 6.54], [-5.95, 8.59, 8.77], [-7.44, 7.73, 9.94], [-4.46, -0.86, 11.1], [-5.95, 8.59, 13.31], [-4.46, -0.87, 15.51], [-7.44, 7.73, 16.67], [-5.95, 8.59, 17.78], [-10.41, -0.86, 6.54], [-8.93, -1.72, 8.77], [-0.0, 0.0, 9.94], [-10.41, -0.86, 11.1], [-8.93, -1.72, 13.31], [-10.4, -0.87, 15.5], [-13.37, 7.72, 16.67], [-8.93, -1.69, 17.82], [-1.49, 4.29, 6.54], [-10.41, 0.86, 8.77], [-1.49, 2.58, 9.94], [-1.49, 4.29, 11.1], [-10.41, 0.86, 13.31], [-1.49, 4.3, 15.51], [-1.48, 2.56, 16.62], [-10.41, 0.85, 17.79], [-2.97, 6.87, 6.54], [-11.9, 3.43, 8.77], [-2.98, 5.15, 9.94], [-2.98, 6.87, 11.1], [-11.9, 3.44, 13.31], [-2.98, 6.86, 15.54], [-2.98, 5.14, 16.69], [-11.91, 3.42, 17.83], [-4.46, 9.44, 6.54], [-2.98, 8.59, 8.77], [-4.46, 7.73, 9.94], [-4.46, 9.45, 11.1], [-2.98, 8.59, 13.31], [-4.45, 9.44, 15.52], [-4.47, 7.7, 16.68], [-2.99, 8.56, 17.83], [-8.34, 5.02, 34.42], [-10.12, 3.47, 32.55], [-6.71, 3.21, 32.62], [-8.48, 1.66, 30.68], [-8.34, 5.01, 29.26], [-10.12, 3.47, 27.3], [-6.7, 3.21, 27.36], [-8.48, 1.66, 25.4], [-7.64, 5.91, 22.57], [-10.42, 4.38, 20.29], [-7.39, 4.19, 20.23], [-8.82, 1.41, 20.2], [-4.77, 8.11, 34.42], [-6.55, 6.56, 32.55], [-3.14, 6.3, 32.62], [-4.91, 4.75, 30.68], [-4.77, 8.11, 29.26], [-6.55, 6.56, 27.3], [-3.13, 6.3, 27.36], [-4.91, 4.75, 25.4], [-4.66, 7.19, 22.94], [-6.08, 7.11, 20.21], [-3.03, 6.79, 20.3], [-4.44, 3.8, 20.18], [-5.07, 1.42, 34.42], [-6.85, -0.14, 32.55], [-3.44, -0.4, 32.62], [-8.19, 8.36, 30.68], [-5.06, 1.41, 29.26], [-6.85, -0.14, 27.3], [-3.43, -0.4, 27.36], [-8.18, 8.36, 25.4], [-5.78, 1.15, 22.94], [-6.01, 0.11, 20.22], [-3.3, -0.51, 23.38], [-2.91, -0.13, 20.18], [-1.5, 4.51, 34.42], [-3.28, 2.96, 32.55], [-10.28, 0.12, 32.62], [-1.64, 1.14, 30.68], [-1.49, 4.5, 29.26], [-3.28, 2.95, 27.3], [-10.27, 0.12, 27.36], [-1.64, 1.15, 25.4], [-11.73, 3.33, 22.73], [-3.09, 3.21, 23.23], [-10.1, 0.29, 23.15], [-1.35, 2.75, 20.19], [-8.64, -1.68, 34.42], [-2.98, 9.65, 32.55], [-9.98, 6.82, 32.62], [-11.76, 5.27, 30.68], [-8.63, -1.69, 29.26], [-2.98, 9.65, 27.3], [-9.97, 6.82, 27.36], [-11.75, 5.27, 25.4], [-7.34, -1.53, 22.94], [-13.15, 7.22, 23.38], [-9.29, 7.3, 20.36], [-12.56, 7.31, 20.2]], "relaxed_positions_A": [[-8.92, 1.71, 6.54], [-7.44, 0.86, 8.77], [-8.93, 0.0, 9.94], [-8.93, 1.72, 11.1], [-7.44, 0.86, 13.31], [-8.93, 1.73, 15.54], [-8.92, 0.01, 16.68], [-7.42, 0.83, 17.81], [-10.41, 4.29, 6.54], [-8.93, 3.43, 8.77], [-10.41, 2.58, 9.94], [-10.41, 4.29, 11.1], [-8.93, 3.44, 13.31], [-10.41, 4.31, 15.58], [-10.42, 2.58, 16.72], [-8.93, 3.44, 17.91], [-11.9, 6.87, 6.54], [-10.41, 6.01, 8.77], [-11.9, 5.15, 9.94], [-11.9, 6.87, 11.1], [-10.41, 6.01, 13.31], [-11.89, 6.86, 15.56], [-11.9, 5.14, 16.75], [-10.43, 6.03, 17.95], [-5.95, 1.71, 6.54], [-4.46, 0.86, 8.77], [-5.95, 0.0, 9.94], [-5.95, 1.72, 11.1], [-4.46, 0.86, 13.31], [-5.95, 1.72, 15.53], [-5.93, 0.0, 16.67], [-4.45, 0.87, 17.86], [-7.44, 4.29, 6.54], [-5.95, 3.43, 8.77], [-7.44, 2.58, 9.94], [-7.44, 4.29, 11.1], [-5.95, 3.44, 13.31], [-7.45, 4.3, 15.56], [-7.45, 2.57, 16.72], [-5.94, 3.41, 17.86], [-8.92, 6.87, 6.54], [-7.44, 6.01, 8.77], [-8.93, 5.15, 9.94], [-8.93, 6.87, 11.1], [-7.44, 6.01, 13.31], [-8.94, 6.86, 15.57], [-8.94, 5.16, 16.76], [-7.45, 6.03, 17.87], [-7.44, -0.86, 6.54], [-8.93, 8.59, 8.77], [-10.41, 7.73, 9.94], [-7.44, -0.86, 11.1], [-8.93, 8.59, 13.31], [-7.43, -0.86, 15.53], [-10.41, 7.74, 16.74], [-8.92, 8.62, 17.86], [-2.97, 1.71, 6.54], [-1.49, 0.86, 8.77], [-2.98, 0.0, 9.94], [-2.98, 1.72, 11.1], [-1.49, 0.86, 13.31], [-2.97, 1.71, 15.52], [-2.97, 0.0, 16.68], [-1.47, 0.85, 17.86], [-4.46, 4.29, 6.54], [-2.98, 3.43, 8.77], [-4.46, 2.58, 9.94], [-4.46, 4.29, 11.1], [-2.98, 3.44, 13.31], [-4.47, 4.31, 15.55], [-4.45, 2.58, 16.69], [-2.94, 3.42, 17.82], [-5.95, 6.87, 6.54], [-4.46, 6.01, 8.77], [-5.95, 5.15, 9.94], [-5.95, 6.87, 11.1], [-4.46, 6.01, 13.31], [-5.95, 6.86, 15.56], [-5.96, 5.14, 16.75], [-4.45, 5.99, 17.92], [-4.46, -0.86, 6.54], [-5.95, 8.59, 8.77], [-7.44, 7.73, 9.94], [-4.46, -0.86, 11.1], [-5.95, 8.59, 13.31], [-4.46, -0.86, 15.53], [-7.45, 7.74, 16.72], [-5.94, 8.59, 17.82], [-10.41, -0.86, 6.54], [-8.93, -1.72, 8.77], [-0.0, 0.0, 9.94], [-10.41, -0.86, 11.1], [-8.93, -1.72, 13.31], [-10.41, -0.87, 15.52], [-13.37, 7.72, 16.71], [-8.92, -1.68, 17.85], [-1.49, 4.29, 6.54], [-10.41, 0.86, 8.77], [-1.49, 2.58, 9.94], [-1.49, 4.29, 11.1], [-10.41, 0.86, 13.31], [-1.49, 4.3, 15.53], [-1.48, 2.56, 16.66], [-10.41, 0.86, 17.82], [-2.97, 6.87, 6.54], [-11.9, 3.43, 8.77], [-2.98, 5.15, 9.94], [-2.98, 6.87, 11.1], [-11.9, 3.44, 13.31], [-2.98, 6.86, 15.56], [-2.98, 5.14, 16.72], [-11.91, 3.42, 17.87], [-4.46, 9.44, 6.54], [-2.98, 8.59, 8.77], [-4.46, 7.73, 9.94], [-4.46, 9.45, 11.1], [-2.98, 8.59, 13.31], [-4.45, 9.44, 15.53], [-4.47, 7.71, 16.71], [-2.99, 8.55, 17.86], [-8.35, 5.02, 34.49], [-10.13, 3.47, 32.62], [-6.72, 3.21, 32.69], [-8.49, 1.66, 30.75], [-8.35, 5.01, 29.33], [-10.13, 3.46, 27.37], [-6.71, 3.21, 27.43], [-8.49, 1.66, 25.47], [-7.63, 5.85, 22.61], [-10.4, 4.38, 20.31], [-7.38, 4.17, 20.26], [-8.86, 1.44, 20.22], [-4.78, 8.11, 34.49], [-6.56, 6.56, 32.62], [-3.15, 6.3, 32.69], [-4.92, 4.75, 30.75], [-4.78, 8.1, 29.33], [-6.56, 6.55, 27.37], [-3.14, 6.3, 27.43], [-4.92, 4.75, 25.47], [-4.73, 7.28, 23.04], [-6.06, 7.08, 20.24], [-3.05, 6.78, 20.35], [-4.4, 3.82, 20.23], [-5.08, 1.41, 34.49], [-6.86, -0.14, 32.62], [-3.44, -0.4, 32.69], [-8.2, 8.36, 30.75], [-5.07, 1.4, 29.33], [-6.86, -0.15, 27.37], [-3.44, -0.4, 27.43], [-8.19, 8.36, 25.47], [-5.88, 1.21, 22.99], [-6.01, 0.19, 20.23], [-3.41, -0.46, 23.39], [-2.91, -0.15, 20.21], [-1.51, 4.5, 34.49], [-3.28, 2.95, 32.62], [-10.29, 0.12, 32.69], [-1.65, 1.14, 30.75], [-1.5, 4.49, 29.33], [-3.29, 2.95, 27.37], [-10.28, 0.11, 27.43], [-1.65, 1.14, 25.47], [-11.72, 3.31, 22.74], [-3.07, 3.24, 23.22], [-10.06, 0.35, 23.11], [-1.35, 2.67, 20.2], [-8.65, -1.68, 34.49], [-2.99, 9.65, 32.62], [-9.99, 6.81, 32.69], [-11.77, 5.26, 30.75], [-8.64, -1.69, 29.33], [-2.99, 9.65, 27.37], [-9.98, 6.81, 27.43], [-11.76, 5.26, 25.47], [-7.37, -1.49, 22.95], [-13.14, 7.28, 23.43], [-9.26, 7.31, 20.4], [-12.49, 7.25, 20.21]], "largest_force_eV_per_A": 0.036}, "notes_on_the_results": {"warnings": ["The joined cell has rearranged, moving an atom of Bi in InBi by 2.9 Å, and another search could end elsewhere.", "The crystals have begun to react or mix, and the values include that. These atoms have lost at least half of their shortest bonds to their own crystal, and are bonded to the other: 1 Bi of InBi (from In to Ti).", "The calculated cell of InBi differs in shape from its measured one by over 5%, so the fit and the strains may not be the real crystal's.", "In the joined cell, through much of the slab of InBi, some distances between neighbours have changed by about 0.7 Å beyond any strain, so it may no longer have the structure that is named."]}, "run_times": ["structure search with the learned potential PET-MAD and D3 (180 atoms): 215 s on 16 vCPUs (Intel Xeon).", "r²SCAN+rVV10 relaxation of a slab in our DFT code, 3 runs (60 to 180 atoms): 87 to 834 s each on 16 vCPUs (Intel Xeon).", "r²SCAN+rVV10 single point of a slab in our DFT code (180 atoms): 337 s on 60 vCPUs (Intel Xeon).", "r²SCAN+rVV10 single point of a slab in our DFT code, 2 runs (60 to 120 atoms): 209 to 252 s each on 16 vCPUs (Intel Xeon)."]}